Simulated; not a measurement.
{"material": "amorphous Al₃₉Ba₂₅Zr₂₀Si₁₆ oxide", "nominal_atomic_percent": {"Al": 15.26, "Ba": 9.78, "O": 60.86, "Si": 6.26, "Zr": 7.83}, "how_its_cells_were_made": "The learned potential PET-MAD-S 1.6 cooled 6 melts of about 100 atoms (starting temperature 3400 to 4300 K) at 75 to 94 K/ps, with its pressure corrected to DFT's, to 45% of their starting temperature, and then to 300 K in a few ps. VASP, in r²SCAN+rVV10 without spin, then relaxed each glass's atoms and volume at 0 K. Springs kept the hot anions from pairing. So fast a quench leaves more disorder than a real glass has, and the composition may really crystallise or unmix.", "cell": "Number 6 of 6. One cell's values scatter about the glass's.", "atoms_in_the_cell": {"Al": 16, "Ba": 10, "O": 62, "Si": 6, "Zr": 8}, "structure": {"method": "A learned potential's quench, last relaxed in r²SCAN+rVV10 by our DFT code.", "cubic_cell_side_angstrom": 11.304, "positions_angstrom": {"Al": [[6.0, 10.46, 8.61], [7.2, 8.13, 10.23], [0.31, 5.53, 9.17], [6.35, 3.71, 6.84], [6.24, 2.1, 9.84], [0.78, 6.55, 0.29], [8.69, 3.26, 11.17], [3.64, 0.32, 10.0], [4.33, 9.71, 1.04], [2.46, 3.4, 2.36], [8.5, 10.16, 4.37], [11.23, 4.14, 1.09], [1.32, 10.79, 8.37], [7.0, 0.75, 6.02], [4.29, 9.44, 3.91], [2.29, 8.4, 6.34]], "Ba": [[9.01, 6.7, 1.68], [10.02, 2.7, 7.74], [10.33, 6.88, 6.0], [6.0, 7.9, 6.51], [6.0, 1.76, 2.39], [3.89, 1.11, 6.99], [1.11, 0.07, 0.91], [9.56, 2.31, 3.74], [2.72, 3.5, 10.41], [1.96, 6.99, 3.38]], "O": [[3.59, 8.53, 5.2], [6.21, 6.74, 10.58], [2.11, 10.2, 6.89], [3.45, 4.44, 1.45], [1.4, 9.56, 9.68], [7.2, 2.35, 11.3], [0.87, 7.08, 9.69], [4.53, 1.81, 9.76], [11.04, 7.96, 0.48], [0.79, 8.79, 5.2], [2.54, 6.76, 0.32], [5.24, 4.41, 10.98], [6.59, 3.32, 8.59], [10.66, 8.75, 7.87], [7.45, 6.07, 8.23], [1.85, 3.97, 3.87], [2.08, 0.82, 9.26], [9.6, 3.6, 1.32], [2.13, 1.53, 5.09], [2.76, 3.68, 6.32], [10.07, 5.55, 8.37], [6.61, 8.87, 8.81], [6.84, 0.43, 9.55], [8.97, 10.17, 9.16], [9.09, 5.62, 4.09], [3.27, 1.84, 2.69], [7.78, 4.34, 6.02], [1.1, 2.86, 1.34], [7.46, 0.29, 4.37], [8.46, 4.78, 10.32], [8.3, 9.3, 2.84], [8.89, 7.38, 9.97], [3.76, 5.92, 9.32], [3.41, 9.23, 2.43], [4.31, 6.43, 2.9], [9.58, 2.01, 10.25], [5.07, 4.97, 7.19], [8.16, 0.18, 1.37], [10.43, 10.6, 11.04], [0.21, 4.88, 10.79], [6.0, 2.2, 6.06], [8.47, 9.14, 5.83], [4.35, 8.41, 11.16], [3.58, 11.14, 0.35], [0.3, 5.69, 1.82], [1.79, 6.57, 6.1], [7.39, 3.63, 3.49], [8.55, 0.85, 6.87], [10.12, 10.88, 4.74], [6.5, 6.04, 4.45], [11.24, 0.1, 7.35], [3.17, 7.77, 7.8], [1.46, 4.61, 8.33], [0.08, 3.06, 5.62], [1.54, 11.14, 3.46], [6.44, 6.75, 1.82], [6.07, 10.84, 6.89], [4.13, 11.21, 4.28], [7.75, 9.2, 0.22], [5.8, 8.48, 3.88], [5.88, 10.26, 1.74], [4.29, 10.41, 8.97]], "Si": [[7.48, 10.0, 1.62], [2.84, 0.75, 3.79], [1.64, 3.18, 5.27], [8.71, 5.93, 9.21], [7.7, 4.88, 4.46], [5.78, 6.97, 3.28]], "Zr": [[5.77, 5.26, 9.28], [2.97, 5.51, 7.33], [2.89, 7.97, 9.8], [4.59, 6.09, 0.79], [9.42, 10.29, 7.25], [10.63, 8.87, 9.97], [8.68, 0.27, 10.67], [0.69, 10.72, 5.33]]}}, "density": {"method": "The volume that VASP's r²SCAN+rVV10 gave after the learned potential's quench.", "known_error": "It was 4% from the measured density (root mean square) in 45 oxide glasses and dense films.", "g_per_cm3": 4.25}, "thermal_conductivity": {"method": "Calculated by the harmonic theory of Allen and Feldman, in r²SCAN+rVV10 without spin, by our plane-wave PAW DFT code. That relaxed the cell's atoms again at its volume, to 0.003 eV/Å, and found its force constants by perturbation theory, at 500 eV and Γ. They were interpolated to 4×4×4 wavevectors, with the long-ranged forces of the Born charges. A mode's diffusivity sums its couplings to the others by the heat flux, and we gave that sum's delta function a Gaussian's standard deviation of 1.2 meV, which is four spacings of the lower half of the modes. The modes have Bose–Einstein statistics, and the structure is frozen at every temperature. Anharmonicity, the long free paths of sound waves, any electrons' heat and a film's interfaces are left out.", "known_error": "It usually reads low, and it failed its check on films. For about 55 bulk oxide glasses at room temperature, it gave a median 0.8 of the measured value, and 0.65 to 1.1 for eight in ten. About a quarter of those were measured as diffusivities, which we multiplied by our own heat capacities. For 19 oxide and nitride films the median was 0.8 too, but that range was 0.5 to 1.6, and it predicted the changes between one laboratory's films no better than assuming none. In–Zn and In–Ga–Zn oxides read 0.45 to 0.75, and no oxide of Hf or Zr could be checked. Other temperatures are nearly unchecked, and the cold values can be much lower still, as Si₃N₄'s was at 100 K.", "at_300_k_w_per_m_k": 0.696, "along_x_y_and_z_at_300_k_w_per_m_k": [0.68, 0.731, 0.678], "by_temperature_w_per_m_k": {"100 K": 0.353, "150 K": 0.486, "200 K": 0.581, "250 K": 0.648, "300 K": 0.696, "400 K": 0.757, "500 K": 0.793, "600 K": 0.814}}, "dielectric_response": {"method": "Perturbation theory in r²SCAN+rVV10 by our DFT code, on a shifted 2×2×2 mesh, with the ions' part from the harmonic modes at Γ. One soft mode can dominate that part in a cell.", "known_error": "These weren't themselves checked against measurements. In 356 oxide cells both constants were a median 2% above those of a method in VASP, whose static constant erred by about 25% against measured oxides. That one was 1.6 to 1.8 times too high for five of nine films with much La or Zr, and only 0.4 to 0.6 of the four highest measured constants, those of Nb₂O₅, SrTa₂O₆, LaLuO₃ and a bismuth borate.", "electronic_dielectric_constant": 3.16, "static_dielectric_constant": 12.1, "mean_born_charges_e": {"Al": 2.65, "Ba": 2.72, "O": -2.0, "Si": 3.17, "Zr": 4.38}}, "run_times": ["r²SCAN+rVV10 relaxation, perturbation theory with a field and Allen–Feldman sums in our DFT code (102 atoms): 492 s on 16 vCPUs (AMD EPYC)."]}